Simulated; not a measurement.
{"series": "Ti through graphene with no defect, under biaxial tension", "what_changes": "the strain", "about": "These values are gathered from the members' own records, and the series may have further members that aren't given here. A pair of members is compared in the methods that have both. The methods disagree on it if two put it in opposite orders, each by more than any stated margin, and it's otherwise too close to tell if one is within that margin. Signs are counted likewise. A percentage is null where the mean size is within the margin. Agreement between methods doesn't show that they're right.", "quantities": [{"quantity": "the barrier for one neutral atom to pass through, from where it lands on the upper face (0 where it falls into the opening; a low one can hide a deep trap, as it leaves out the energy to get away), in eV", "methods_and_checks": ["Plane-wave PAW DFT in our DFT code, on a neutral, free-standing sheet. r²SCAN+rVV10 (in TaS₂ and NbS₂, rev-vdW-DF2) relaxed the minima and paths, which the learned potential PET-MAD-S 1.6 proposed, and the other functionals are single points at its structures. The barriers are unchecked, as we found no measured one for a metal's passage through a known opening. Against related measurements, mostly on supported sheets or bulk crystals, r²SCAN+rVV10 missed two of our marks. Taking a top under the free atom's energy plus 0.3 eV as passable, it gave 4 of 5 reported outcomes (3 of them inferred with DFT's help), but not the only one that was blocked, Au at bilayer silica. For K on graphene it gave a binding 46% (0.46 eV) stronger, and a height just over 7% lower, than those on graphite, against marks of 25% and 7%. It met our marks on 6 bond lengths in graphene's holes (1.2% off on average; 4 are EXAFS fits of N-doped carbon powders) and on adatoms' sites and magnetism (5 of 6 right, but not Co's site). The search can miss a lower path or minimum. A second one, with other random starts and twice the effort, moved 5 of 58 random cases' barriers by over 0.1 eV: one down by 0.4 eV (53%), and four up by 8 to 14%. Another learned potential led DFT to a barrier over 0.1 eV lower in 2 of 27 (by 4 to 5%), and to such a deeper minimum in 1 of 28 (by 7% of its binding). Cells about twice as large moved 10 barriers by 0.05 eV on average (1.5% of their mean, but 45% of the smallest), and their binding energies by up to 7%, though the cases that depend most on the k-mesh weren't among them. In 4 cases VASP, on the same structures, differed by up to 0.02 eV in the barrier (at most 8%) and up to 0.13 eV in the binding energy (29% of that one)."], "members": [{"member": "0%", "note": "In r²SCAN+rVV10 the cell's moment is 3 μB at the upper landing and 2 at the top, so the barrier assumes that the spin changes freely on the way.", "r²SCAN+rVV10": 6.72, "HSE06+rVV10": 7.28, "rev-vdW-DF2": 6.29, "RPBE": 6.07}, {"member": "2%", "note": "In r²SCAN+rVV10 the cell's moment is 3 μB at the upper landing and 0 at the top, so the barrier assumes that the spin changes freely on the way.", "r²SCAN+rVV10": 6.45, "HSE06+rVV10": 6.91, "rev-vdW-DF2": 6.14, "RPBE": 6.11}, {"member": "4%", "r²SCAN+rVV10": 5.58, "HSE06+rVV10": 5.97, "rev-vdW-DF2": 5.4, "RPBE": 5.52}, {"member": "6%", "note": "In r²SCAN+rVV10 the cell's moment is 2 μB at the upper landing and 0 at the top, so the barrier assumes that the spin changes freely on the way.", "r²SCAN+rVV10": 3.75, "HSE06+rVV10": 3.46, "rev-vdW-DF2": 3.94, "RPBE": 4.55}], "agreement": {"margin": 0.1, "all methods": {"on_each_member's_sign": {"agree": 4, "disagree": 0}, "on_each_pair's_order": {"agree": 5, "disagree": 0, "too_close_to_tell": 1}}, "HSE06+rVV10 against r²SCAN+rVV10": {"on_each_member's_sign": {"agree": 4, "disagree": 0}, "on_each_pair's_order": {"agree": 6, "disagree": 0}, "mean_difference": 0.28, "mean_absolute_difference_as_percent_of_the_mean_size": 7.6, "mean_absolute_difference_in_changes_between_members_as_percent_of_their_mean_size": 26.8}, "rev-vdW-DF2 against r²SCAN+rVV10": {"on_each_member's_sign": {"agree": 4, "disagree": 0}, "on_each_pair's_order": {"agree": 6, "disagree": 0}, "mean_difference": -0.182, "mean_absolute_difference_as_percent_of_the_mean_size": 4.9, "mean_absolute_difference_in_changes_between_members_as_percent_of_their_mean_size": 20.3}, "RPBE against r²SCAN+rVV10": {"on_each_member's_sign": {"agree": 4, "disagree": 0}, "on_each_pair's_order": {"agree": 5, "disagree": 0, "too_close_to_tell": 1}, "mean_difference": -0.0625, "mean_absolute_difference_as_percent_of_the_mean_size": 8.2, "mean_absolute_difference_in_changes_between_members_as_percent_of_their_mean_size": 47.3}}}, {"quantity": "the atom's binding energy in the deepest minimum that was found at the opening with the sheet's atoms in their places, from the free atom (positive where it binds), in eV", "methods_and_checks": ["Plane-wave PAW DFT in our DFT code, on a neutral, free-standing sheet. r²SCAN+rVV10 (in TaS₂ and NbS₂, rev-vdW-DF2) relaxed the minima and paths, which the learned potential PET-MAD-S 1.6 proposed, and the other functionals are single points at its structures. The barriers are unchecked, as we found no measured one for a metal's passage through a known opening. Against related measurements, mostly on supported sheets or bulk crystals, r²SCAN+rVV10 missed two of our marks. Taking a top under the free atom's energy plus 0.3 eV as passable, it gave 4 of 5 reported outcomes (3 of them inferred with DFT's help), but not the only one that was blocked, Au at bilayer silica. For K on graphene it gave a binding 46% (0.46 eV) stronger, and a height just over 7% lower, than those on graphite, against marks of 25% and 7%. It met our marks on 6 bond lengths in graphene's holes (1.2% off on average; 4 are EXAFS fits of N-doped carbon powders) and on adatoms' sites and magnetism (5 of 6 right, but not Co's site). The search can miss a lower path or minimum. A second one, with other random starts and twice the effort, moved 5 of 58 random cases' barriers by over 0.1 eV: one down by 0.4 eV (53%), and four up by 8 to 14%. Another learned potential led DFT to a barrier over 0.1 eV lower in 2 of 27 (by 4 to 5%), and to such a deeper minimum in 1 of 28 (by 7% of its binding). Cells about twice as large moved 10 barriers by 0.05 eV on average (1.5% of their mean, but 45% of the smallest), and their binding energies by up to 7%, though the cases that depend most on the k-mesh weren't among them. In 4 cases VASP, on the same structures, differed by up to 0.02 eV in the barrier (at most 8%) and up to 0.13 eV in the binding energy (29% of that one)."], "members": [{"member": "0%", "r²SCAN+rVV10": 1.5, "HSE06+rVV10": 1.34, "rev-vdW-DF2": 1.76, "RPBE": 1.13}, {"member": "2%", "r²SCAN+rVV10": 1.71, "HSE06+rVV10": 1.58, "rev-vdW-DF2": 1.98, "RPBE": 1.35}, {"member": "4%", "r²SCAN+rVV10": 1.95, "HSE06+rVV10": 1.86, "rev-vdW-DF2": 2.18, "RPBE": 1.59}, {"member": "6%", "r²SCAN+rVV10": 2.25, "HSE06+rVV10": 2.15, "rev-vdW-DF2": 2.46, "RPBE": 1.88}], "agreement": {"margin": 0.1, "all methods": {"on_each_member's_sign": {"agree": 4, "disagree": 0}, "on_each_pair's_order": {"agree": 6, "disagree": 0}}, "HSE06+rVV10 against r²SCAN+rVV10": {"on_each_member's_sign": {"agree": 4, "disagree": 0}, "on_each_pair's_order": {"agree": 6, "disagree": 0}, "mean_difference": -0.12, "mean_absolute_difference_as_percent_of_the_mean_size": 6.5, "mean_absolute_difference_in_changes_between_members_as_percent_of_their_mean_size": 9.6}, "rev-vdW-DF2 against r²SCAN+rVV10": {"on_each_member's_sign": {"agree": 4, "disagree": 0}, "on_each_pair's_order": {"agree": 6, "disagree": 0}, "mean_difference": 0.243, "mean_absolute_difference_as_percent_of_the_mean_size": 13.1, "mean_absolute_difference_in_changes_between_members_as_percent_of_their_mean_size": 8.4}, "RPBE against r²SCAN+rVV10": {"on_each_member's_sign": {"agree": 4, "disagree": 0}, "on_each_pair's_order": {"agree": 6, "disagree": 0}, "mean_difference": -0.365, "mean_absolute_difference_as_percent_of_the_mean_size": 19.7, "mean_absolute_difference_in_changes_between_members_as_percent_of_their_mean_size": 1.6}}}]}